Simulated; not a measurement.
{"material": "Nb₃Ga on 6H-SiC(000-1)", "family": "contacts to silicon carbide", "design": {"semiconductor": "6H-SiC", "face": "(000-1)", "contact": "Nb3Ga"}, "name": "Nb₃Ga on 6H-SiC(000-1)", "semiconductor": "6H-SiC", "semiconductor_face": "(000-1)", "contact": "Nb3Ga", "contact_structure": "relaxed from COD 1522559", "contact_space_group": "Pm-3n", "spin": "none, so any magnetic order is left out", "terminating_element": null, "segregated_element": null, "method": "Periodic cells of alternating semiconductor and contact, each with two interfaces and its own orientation of the contact, which takes the strain. The learned potential PET-MAD chose each cell's endings and arrangement. Our DFT code then relaxed all but the semiconductor's middle in r²SCAN (PAW, 480 eV). A barrier joins r²SCAN's Fermi level to the bulk's HSE06 band edges through the electrostatic potential in that middle, with spin–orbit coupling in the valence edge. It is the named face's, and the interface energy is the mean of that face's and the opposite one's. The interface energy is against the bulk semiconductor and the strained contact, whose strain energy is the learned potential's, at the chemical potentials given, which are in the middle of any range that is left free, and against the pure element for any added atoms. That with no reservoir has each cell at the potentials that favour it least, of those that the two crystals allow. A relaxation has settled once its forces are under 0.12 eV/Å and the next step promises under 0.03 eV, or once they are under 0.35 eV/Å and two steps have gained under 0.03 eV.", "check_against_measurements": {"summary": "This method failed its comparison with measurements on such contacts. Against 8 published barriers of cleanly laid or reacted contacts on bare 6H-SiC, it was 0.39 eV off (root mean square), and 0.18 eV too high on average. Seven more, on oxygen-covered 3C-SiC, were 0.71 eV too low. Over all 15, the difference between two contacts was 0.51 eV off, which is worse than the 0.41 eV of predicting none, and had the right sign in only 12 of 23 pairs that differ by 0.2 eV or more. Most compounds, and interface energies, are unchecked. The calculated gaps are 0.11 to 0.14 eV under the measured ones in Hara's thesis (Kyoto University). So these values are this method's, and aren't known to be a real contact's.", "properties": {}}, "notes": ["on this polar face the barrier is rough, as the potential's slope in the semiconductor's middle is followed in a straight line to the face", "every interface is clean and at 0 K; the search lets the outer 3 to 4 Å of each crystal mix, which for a reactive metal can take up most or all of the contact, as that may be only 11 Å thick", "the search is short and can miss the lowest arrangement, and the barriers have no image lowering or band bending", "the k-mesh is shifted to leave out the zone's centre, so states at a band's very edge aren't sampled; a negative barrier means that the Fermi level lies in the band, and its size is rough", "VASP supplied the band edges' small steps from the k-mesh to the true extrema, and the spin–orbit shift", "the search could add or remove outer atoms, so the element that meets the contact needn't be the one that usually ends this face"], "caution": "Some of these results are doubtful; see the notes after them.", "electron_barrier_eV": 1.3, "hole_barrier_eV": 1.61, "hse06_band_gap_eV": 2.91, "interface_energy_J_per_m2": 1.43, "interface_energy_with_no_reservoir_J_per_m2": 1.84, "values_are": "means over the cells", "cells_without_a_result": 0, "barrier_standard_error_eV": 0.27, "barrier_standard_error_is": "from the 0.27 eV by which such a contact's cells usually scatter", "chemical_potentials_against_the_elements_eV": {"Si": -0.36, "C": -0.36, "Nb": -0.16, "Ga": -0.47}, "cells": [{"contact_face": "(210)", "contact_strains_percent": [6.6, 3.2], "area_angstrom2": 65.6, "formula": "C64Ga13Nb36Si72", "electron_barrier_eV": 1.3, "hole_barrier_eV": 1.61, "interface_energy_J_per_m2": 1.43, "rough_electron_barrier_at_the_opposite_face_eV": 0.71, "k_mesh": [6, 2, 1], "largest_force_eV_per_angstrom": 0.109, "relaxation_settled": true, "thickest_mixed_layer_angstrom": 1.5, "contact_atoms": 49, "contact_atoms_over_3.6_angstrom_from_the_semiconductors": 31, "structure_from_the_learned_potential": {"lattice_angstrom": [[4.615, 2.664, 0.0], [-6.153, 10.658, 0.0], [2.204, -2.056, 35.651]], "species": ["Nb", "Nb", "Nb", "Nb", "Nb", "Ga", "Nb", "Ga", "Nb", "Ga", "Ga", "Nb", "Nb", "Nb", "Nb", "Nb", "Si", "Si", "Si", "Si", "Si", "Si", "Si", "Si", "C", "C", "C", "C", "C", "C", "C", "C", "Si", "Si", "Si", "Si", "Si", "Si", "Si", "Si", "C", "C", "C", "C", "C", "C", "C", "C", "Si", "Si", "Si", "Si", "Si", "Si", "Si", "Si", "C", "C", "C", "C", "C", "C", "C", "C", "Si", "Si", "Si", "Si", "Si", "Si", "Si", "Si", "C", "C", "C", "C", "C", "C", "C", "C", "Si", "Si", "Si", "Si", "Si", "Si", "Si", "Si", "C", "C", "C", "C", "C", "C", "C", "C", "Si", "Si", "Si", "Si", "Si", "Si", "Si", "Si", "C", "C", "C", "C", "C", "C", "C", "C", "Si", "Si", "Si", "Si", "Si", "Si", "Si", "Si", "C", "C", "C", "C", "C", "C", "C", "C", "Si", "Si", "Si", "Si", "Si", "Si", "Si", "Si", "C", "C", "C", "C", "C", "C", "C", "C", "Ga", "Si", "Si", "Si", "Si", "Si", "Si", "Si", "Si", "Nb", "Nb", "Nb", "Nb", "Nb", "Nb", "Ga", "Ga", "Nb", "Ga", "Nb", "Nb", "Nb", "Nb", "Nb", "Ga", "Nb", "Ga", "Nb", "Nb", "Nb", "Nb", "Nb", "Ga", "Nb", "Ga", "Nb", "Nb", "Nb", "Nb", "Nb", "Ga"], "cartesian_positions_angstrom": [[3.266, 1.839, -15.221], [-0.132, 5.55, -14.921], [2.14, 6.923, -14.907], [-2.921, 7.458, -14.817], [0.118, 2.241, -14.86], [-4.561, 10.021, -14.785], [-1.639, 10.21, -14.523], [1.97, 4.132, -14.019], [-0.111, 8.446, -12.961], [-1.801, 6.031, -12.773], [3.906, 3.345, -12.794], [-4.263, 11.765, -12.53], [-3.114, 8.753, -12.405], [-0.216, 3.59, -12.389], [-1.384, 11.563, -12.331], [1.415, 6.187, -12.233], [-1.486, 9.734, -10.415], [-3.104, 7.05, -10.392], [-0.011, 1.783, -10.402], [-4.554, 9.81, -10.38], [1.523, 4.409, -10.381], [3.13, 1.828, -10.36], [-0.079, 7.131, -10.358], [-1.58, 4.476, -10.332], [1.566, 0.928, -9.807], [-3.049, 8.872, -9.798], [-1.494, 11.552, -9.798], [-0.03, 3.55, -9.769], [1.49, 6.215, -9.763], [3.08, 3.574, -9.738], [-0.005, 8.875, -9.704], [-1.575, 6.226, -9.701], [-1.518, 11.546, -7.892], [-3.064, 8.873, -7.887], [1.551, 0.904, -7.887], [1.519, 6.216, -7.868], [-0.013, 3.552, -7.868], [3.08, 3.563, -7.857], [-0.001, 8.879, -7.832], [-1.553, 6.219, -7.832], [-3.066, 10.661, -7.286], [-6.14, 10.661, -7.276], [-4.605, 8.001, -7.257], [1.536, 2.669, -7.262], [3.067, 5.335, -7.251], [-0.008, 5.324, -7.247], [-1.543, 7.997, -7.233], [1.53, 7.985, -7.232], [-4.611, 7.999, -5.351], [-3.072, 10.66, -5.364], [-3.078, 5.325, -5.338], [-1.541, 7.997, -5.338], [-1.54, 2.667, -5.348], [-0.0, 5.326, -5.344], [0.006, 0.001, -5.359], [1.539, 2.665, -5.352], [-1.537, 11.548, -4.731], [1.543, 0.888, -4.732], [-0.0, 8.885, -4.721], [-3.078, 8.888, -4.723], [1.537, 6.214, -4.718], [-1.538, 6.217, -4.72], [3.08, 3.551, -4.73], [0.0, 3.55, -4.723], [-1.538, 11.546, -2.831], [1.538, 0.888, -2.831], [0.0, 8.882, -2.831], [-3.077, 8.882, -2.831], [1.538, 6.217, -2.831], [-1.538, 6.217, -2.831], [3.077, 3.553, -2.831], [0.0, 3.553, -2.831], [-3.077, 12.434, -2.204], [0.0, 1.776, -2.204], [-1.538, 9.77, -2.204], [-4.615, 9.77, -2.204], [0.0, 7.105, -2.204], [-3.077, 7.105, -2.204], [1.538, 4.441, -2.204], [-1.538, 4.441, -2.204], [-3.077, 12.434, -0.317], [0.0, 1.776, -0.317], [-1.538, 9.77, -0.317], [-4.615, 9.77, -0.317], [0.0, 7.105, -0.317], [-3.077, 7.105, -0.317], [1.538, 4.441, -0.317], [-1.538, 4.441, -0.317], [-4.615, 7.993, 0.307], [-3.077, 10.658, 0.307], [-3.077, 5.329, 0.307], [-1.538, 7.993, 0.307], [-1.538, 2.664, 0.307], [0.0, 5.329, 0.307], [0.0, 0.0, 0.307], [1.538, 2.664, 0.307], [-4.615, 7.993, 2.2], [-3.077, 10.658, 2.2], [-3.077, 5.329, 2.2], [-1.538, 7.993, 2.2], [-1.538, 2.664, 2.2], [0.0, 5.329, 2.2], [0.0, 0.0, 2.2], [1.538, 2.664, 2.2], [-3.077, 12.434, 2.831], [0.0, 1.776, 2.831], [-1.538, 9.77, 2.831], [-4.615, 9.77, 2.831], [0.0, 7.105, 2.831], [-3.077, 7.105, 2.831], [1.538, 4.441, 2.831], [-1.538, 4.441, 2.831], [-3.069, 12.435, 4.716], [0.01, 1.773, 4.709], [-1.546, 9.769, 4.728], [-4.622, 9.767, 4.728], [-0.002, 7.097, 4.716], [-3.084, 7.097, 4.721], [1.546, 4.446, 4.704], [-1.54, 4.44, 4.715], [-1.546, 11.542, 5.388], [1.556, 0.892, 5.354], [-0.013, 8.867, 5.351], [-3.087, 8.875, 5.36], [1.539, 6.216, 5.352], [-1.54, 6.217, 5.353], [3.08, 3.558, 5.325], [0.011, 3.553, 5.316], [0.023, 3.558, 7.178], [3.096, 3.568, 7.201], [-3.106, 8.851, 7.242], [-0.022, 8.845, 7.236], [-1.544, 6.207, 7.244], [1.556, 0.899, 7.242], [1.548, 6.216, 7.253], [-1.55, 11.551, 7.306], [0.008, 0.037, 7.812], [-1.509, 2.677, 7.81], [-3.07, 5.32, 7.852], [-0.0, 5.314, 7.843], [-0.034, 10.61, 7.866], [1.572, 2.7, 7.857], [-1.579, 7.977, 7.901], [-3.094, 10.617, 7.926], [0.101, 0.708, 9.669], [0.083, 10.182, 9.702], [-1.268, 2.788, 9.686], [-0.024, 5.068, 9.73], [-3.065, 5.576, 9.742], [1.411, 2.885, 9.782], [-1.84, 7.995, 9.811], [-3.135, 10.374, 9.818], [-1.69, 12.278, 11.222], [1.691, 6.257, 11.432], [-1.254, 6.348, 11.703], [-4.262, 11.61, 11.712], [-1.546, 9.782, 11.84], [-3.918, 8.583, 11.918], [3.062, 3.877, 12.053], [0.118, 3.711, 12.134], [0.728, 8.398, 13.023], [-1.732, 12.597, 13.683], [-3.376, 10.201, 14.127], [-1.891, 7.574, 14.064], [1.178, 2.117, 14.06], [0.751, 5.526, 14.094], [-1.628, 4.227, 14.112], [-0.446, 10.449, 14.64], [3.124, 4.062, 15.1], [0.68, 8.339, 15.859], [-1.018, 5.949, 16.318], [0.523, 3.261, 16.289], [-5.245, 10.601, 16.331], [-2.91, 11.951, 16.329], [-2.513, 8.551, 16.373], [1.93, 6.18, 16.786], [-0.546, 10.45, 17.51], [3.147, 4.126, 18.041], [1.477, 1.707, 18.532], [-3.185, 9.698, 18.612], [-2.773, 6.301, 18.569], [-0.468, 7.664, 18.586], [-0.054, 4.372, 18.552], [-1.755, 12.595, 18.99], [1.982, 6.185, 19.688]]}, "structure_relaxed_in_r2scan": {"lattice_angstrom": [[4.615, 2.664, 0.0], [-6.153, 10.658, 0.0], [2.182, -1.819, 35.546]], "species": ["Nb", "Nb", "Nb", "Nb", "Nb", "Ga", "Nb", "Ga", "Nb", "Ga", "Ga", "Nb", "Nb", "Nb", "Nb", "Nb", "Si", "Si", "Si", "Si", "Si", "Si", "Si", "Si", "C", "C", "C", "C", "C", "C", "C", "C", "Si", "Si", "Si", "Si", "Si", "Si", "Si", "Si", "C", "C", "C", "C", "C", "C", "C", "C", "Si", "Si", "Si", "Si", "Si", "Si", "Si", "Si", "C", "C", "C", "C", "C", "C", "C", "C", "Si", "Si", "Si", "Si", "Si", "Si", "Si", "Si", "C", "C", "C", "C", "C", "C", "C", "C", "Si", "Si", "Si", "Si", "Si", "Si", "Si", "Si", "C", "C", "C", "C", "C", "C", "C", "C", "Si", "Si", "Si", "Si", "Si", "Si", "Si", "Si", "C", "C", "C", "C", "C", "C", "C", "C", "Si", "Si", "Si", "Si", "Si", "Si", "Si", "Si", "C", "C", "C", "C", "C", "C", "C", "C", "Si", "Si", "Si", "Si", "Si", "Si", "Si", "Si", "C", "C", "C", "C", "C", "C", "C", "C", "Ga", "Si", "Si", "Si", "Si", "Si", "Si", "Si", "Si", "Nb", "Nb", "Nb", "Nb", "Nb", "Nb", "Ga", "Ga", "Nb", "Ga", "Nb", "Nb", "Nb", "Nb", "Nb", "Ga", "Nb", "Ga", "Nb", "Nb", "Nb", "Nb", "Nb", "Ga", "Nb", "Ga", "Nb", "Nb", "Nb", "Nb", "Nb", "Ga"], "cartesian_positions_angstrom": [[3.192, 1.843, -15.199], [-0.224, 5.544, -14.921], [2.033, 6.965, -14.879], [-3.093, 7.473, -14.792], [0.03, 2.273, -14.797], [-4.662, 9.999, -14.767], [-1.755, 10.188, -14.544], [1.916, 4.204, -14.064], [-0.167, 8.366, -13.051], [-1.88, 6.076, -12.782], [3.756, 3.269, -12.812], [-4.427, 11.716, -12.504], [-3.114, 8.746, -12.383], [-0.222, 3.586, -12.37], [-1.409, 11.54, -12.328], [1.455, 6.192, -12.224], [-1.471, 9.718, -10.429], [-3.103, 7.048, -10.392], [-0.011, 1.776, -10.414], [-4.55, 9.798, -10.397], [1.538, 4.398, -10.386], [3.117, 1.823, -10.378], [-0.091, 7.154, -10.382], [-1.565, 4.492, -10.334], [1.561, 0.917, -9.798], [-3.04, 8.871, -9.779], [-1.499, 11.553, -9.803], [-0.023, 3.547, -9.757], [1.494, 6.22, -9.781], [3.088, 3.562, -9.728], [0.003, 8.88, -9.676], [-1.566, 6.231, -9.686], [-1.516, 11.542, -7.897], [-3.06, 8.873, -7.885], [1.549, 0.897, -7.886], [1.523, 6.218, -7.878], [-0.01, 3.552, -7.865], [3.081, 3.558, -7.858], [0.001, 8.879, -7.824], [-1.548, 6.222, -7.829], [-3.064, 10.661, -7.279], [-6.14, 10.656, -7.27], [-4.604, 8.002, -7.246], [1.536, 2.665, -7.256], [3.068, 5.333, -7.248], [-0.002, 5.324, -7.242], [-1.541, 7.997, -7.218], [1.535, 7.984, -7.224], [-4.611, 8.0, -5.349], [-3.072, 10.66, -5.364], [-3.078, 5.323, -5.338], [-1.541, 7.996, -5.337], [-1.542, 2.666, -5.35], [0.003, 5.326, -5.346], [0.007, -0.002, -5.362], [1.538, 2.663, -5.355], [-1.538, 11.548, -4.727], [1.541, 0.887, -4.729], [0.001, 8.886, -4.717], [-3.077, 8.888, -4.719], [1.538, 6.214, -4.714], [-1.537, 6.216, -4.717], [3.08, 3.55, -4.73], [-0.0, 3.55, -4.722], [-1.538, 11.546, -2.831], [1.538, 0.888, -2.831], [0.0, 8.882, -2.831], [-3.077, 8.882, -2.831], [1.538, 6.217, -2.831], [-1.538, 6.217, -2.831], [3.077, 3.553, -2.831], [0.0, 3.553, -2.831], [-3.077, 12.434, -2.204], [0.0, 1.776, -2.204], [-1.538, 9.77, -2.204], [-4.615, 9.77, -2.204], [0.0, 7.105, -2.204], [-3.077, 7.105, -2.204], [1.538, 4.441, -2.204], [-1.538, 4.441, -2.204], [-3.077, 12.434, -0.317], [0.0, 1.776, -0.317], [-1.538, 9.77, -0.317], [-4.615, 9.77, -0.317], [0.0, 7.105, -0.317], [-3.077, 7.105, -0.317], [1.538, 4.441, -0.317], [-1.538, 4.441, -0.317], [-4.615, 7.993, 0.307], [-3.077, 10.658, 0.307], [-3.077, 5.329, 0.307], [-1.538, 7.993, 0.307], [-1.538, 2.664, 0.307], [0.0, 5.329, 0.307], [0.0, 0.0, 0.307], [1.538, 2.664, 0.307], [-4.615, 7.993, 2.2], [-3.077, 10.658, 2.2], [-3.077, 5.329, 2.2], [-1.538, 7.993, 2.2], [-1.538, 2.664, 2.2], [0.0, 5.329, 2.2], [0.0, 0.0, 2.2], [1.538, 2.664, 2.2], [-3.077, 12.434, 2.831], [0.0, 1.776, 2.831], [-1.538, 9.77, 2.831], [-4.615, 9.77, 2.831], [0.0, 7.105, 2.831], [-3.077, 7.105, 2.831], [1.538, 4.441, 2.831], [-1.538, 4.441, 2.831], [-3.066, 12.426, 4.725], [0.005, 1.77, 4.715], [-1.547, 9.771, 4.734], [-4.615, 9.767, 4.745], [0.001, 7.102, 4.711], [-3.07, 7.103, 4.725], [1.543, 4.444, 4.704], [-1.54, 4.436, 4.717], [-1.538, 11.539, 5.397], [1.552, 0.893, 5.359], [-0.002, 8.879, 5.326], [-3.079, 8.872, 5.384], [1.534, 6.214, 5.34], [-1.528, 6.214, 5.341], [3.072, 3.551, 5.319], [0.01, 3.549, 5.318], [0.012, 3.551, 7.188], [3.081, 3.563, 7.197], [-3.077, 8.852, 7.296], [0.007, 8.861, 7.202], [-1.531, 6.204, 7.236], [1.546, 0.895, 7.257], [1.541, 6.22, 7.233], [-1.547, 11.545, 7.33], [-0.01, 0.037, 7.812], [-1.531, 2.674, 7.8], [-3.059, 5.324, 7.82], [0.003, 5.308, 7.84], [-0.012, 10.612, 7.9], [1.558, 2.692, 7.861], [-1.515, 7.973, 7.888], [-3.1, 10.626, 7.952], [-0.041, 0.665, 9.685], [0.069, 10.129, 9.74], [-1.438, 2.757, 9.677], [0.01, 5.084, 9.718], [-3.141, 5.526, 9.704], [1.345, 2.844, 9.77], [-1.206, 8.036, 9.786], [-3.2, 10.455, 9.853], [-1.825, 12.242, 11.208], [1.558, 6.24, 11.46], [-1.414, 6.288, 11.648], [-4.438, 11.663, 11.69], [-1.682, 9.757, 11.846], [-4.066, 8.543, 11.949], [2.891, 3.878, 11.992], [-0.081, 3.651, 12.144], [0.584, 8.425, 13.002], [-1.922, 12.638, 13.66], [-3.539, 10.248, 14.105], [-2.028, 7.589, 13.978], [1.05, 2.112, 14.056], [0.61, 5.565, 14.025], [-1.799, 4.325, 14.112], [-0.606, 10.506, 14.586], [2.994, 4.13, 15.083], [0.544, 8.439, 15.836], [-1.151, 6.072, 16.283], [0.392, 3.403, 16.209], [-5.387, 10.709, 16.31], [-3.041, 12.007, 16.258], [-2.65, 8.644, 16.328], [1.796, 6.309, 16.723], [-0.7, 10.592, 17.422], [3.013, 4.26, 17.957], [1.329, 1.882, 18.462], [-3.343, 9.864, 18.531], [-2.964, 6.532, 18.498], [-0.627, 7.832, 18.521], [-0.174, 4.47, 18.48], [-1.899, 12.75, 18.887], [1.806, 6.378, 19.583]]}}], "notes_on_the_results": {"notes": ["in its cell the two crystals have mixed, so the interface isn't abrupt: the barrier there is that of the mixed layer found, and not of the contact's own crystal and face, and the interface energy includes the heat of that reaction, as far as this thin cell and short search let it go", "the search could add or remove atoms at the chemical potentials given, as if from a reservoir, and the interface energy includes what that gained; had the two crystals been their only source, with pure elements left over, the same cells would give 1.84 J/m², or less if those elements reacted in turn"]}, "run_times": ["structure search with the learned potential PET-MAD (185 atoms): 582 s on 16 vCPUs (Intel Xeon).", "r²SCAN relaxation in our DFT code (185 atoms): 666 s on 16 vCPUs (AMD EPYC).", "r²SCAN single point in our DFT code (185 atoms): 1,079 s on 16 vCPUs (Intel Xeon)."]}